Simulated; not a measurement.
{"what": "The passage of one Ag atom through monolayer 1H-TaS₂ with one Ta vacancy.", "series": ["Metals through monolayer 1H-TaS₂ with one Ta vacancy (the metal changes)", "Ag through openings in monolayer 1H-TaS₂ (the opening changes)", "Ag through sheets with one metal vacancy (the sheet changes)"], "method": "Plane-wave PAW DFT in our DFT code, with a smooth cutoff about 420 eV, Gaussian smearing of 0.1 eV, a dipole correction and a search for lower electronic states at each minimum and top. Structures, and every value that names no other method, are from rev-vdW-DF2 on a shifted 2×2 k-mesh, at its own lattice constant. The values of r²SCAN+rVV10, RPBE are single points at those structures, and not their own minima or saddles. RPBE has no dispersion. In our tests r²SCAN+rVV10 made cells of this sheet magnetic with no guest, which is probably false and makes that method's values noisy. Each value under energies includes the change that rev-vdW-DF2 gave on a shifted 4×4 k-mesh. The periodic cell is neutral, with one guest, and the sheet free-standing, with no substrate, metal film or field. Energies are static, with no zero-point or thermal terms, and with collinear spin and no spin–orbit coupling.", "search": "The learned potential PET-MAD-S 1.6 proposed the structures: it dropped the atom on up to ten spots of each face (or of one, where they're alike) and put it at 16 random places in the sheet, all within 2.5 Å of the defect's middle, and relaxed 6 ways through, of which 1 had its minima relaxed in DFT. The minima and tops given here were then relaxed in rev-vdW-DF2, with every atom free and the cell fixed, the tops by a climbing elastic band. The atom was also dropped into the widest channel in rev-vdW-DF2 itself. The path is the lowest over all those hops, which may be joined through copies by symmetry. Hops that looked far lower than the highest weren't climbed. No search was made for a path on which one of the sheet's atoms goes on in the guest's place, so a lower route may exist. Bands were split at their relaxed dips, which then count as stops. The landings and the path were chosen on the coarser k-mesh. In choosing the deepest minimum, one more within 0.15 eV of the lowest was also compared on the finer one.", "lab_check": "The barriers are unchecked, as we found no measured one for a metal's passage through a known opening. Against related measurements, mostly on supported sheets or bulk crystals, r²SCAN+rVV10 missed two of our marks. Taking a top under the free atom's energy plus 0.3 eV as passable, it gave 4 of 5 reported outcomes (3 of them inferred with DFT's help), but not the only one that was blocked, Au at bilayer silica. For K on graphene it gave a binding 46% (0.46 eV) stronger, and a height just over 7% lower, than those on graphite, against marks of 25% and 7%. It met our marks on 6 bond lengths in graphene's holes (1.2% off on average; 4 are EXAFS fits of N-doped carbon powders) and on adatoms' sites and magnetism (5 of 6 right, but not Co's site).", "known_errors": "The search can miss a lower path or minimum. A second one, with other random starts and twice the effort, moved 5 of 58 random cases' barriers by over 0.1 eV: one down by 0.4 eV (53%), and four up by 8 to 14%. Another learned potential led DFT to a barrier over 0.1 eV lower in 2 of 27 (by 4 to 5%), and to such a deeper minimum in 1 of 28 (by 7% of its binding). Cells about twice as large moved 10 barriers by 0.05 eV on average (1.5% of their mean, but 45% of the smallest), and their binding energies by up to 7%, though the cases that depend most on the k-mesh weren't among them. In 4 cases VASP, on the same structures, differed by up to 0.02 eV in the barrier (at most 8%) and up to 0.13 eV in the binding energy (29% of that one).", "definitions": "A minimum counts if the guest has pulled none of the sheet's atoms from its place and lies within 3.3 Å of the defect's axis, or else only where no other was found. A landing is the lowest such one that an atom dropped from that side relaxed into, which can lie within the sheet, or at which the proposed paths stopped at over 2.1 Å from the middle on that side, if the way from there has the same top. A barrier is the path's top over that landing, so it leaves out the energy to get away again afterwards. The binding energy is the free atom's and the empty sheet's, less that of the deepest minimum that counts, which needn't lie on the path. A height is over the sheet's middle plane, as that lies about the atom. The solid metal is fcc Ag. Where the atom slides on from such a landing, over humps of under 0.1 eV, to a minimum that still lies over 0.2 Å on its side, that is the landing instead.", "empty_sheet": {"cell": "S32Ta15", "unstrained_lattice_constant_A": 3.325, "faces_are_alike": true, "widest_straight_channel_radius_to_the_nuclei_A": 1.86, "cell_moment_muB": {"rev-vdW-DF2": 0.0, "r²SCAN+rVV10": 0.96, "RPBE": 0.0}, "work_function_of_the_upper_face_eV": 5.86, "about": "This is the lowest form that was found from starts near the plain cut. One whose atoms have hopped to other sites could be lower.", "largest_move_as_the_opening_relaxed_A": 0.86}, "free_atom_moment_muB": {"rev-vdW-DF2": 1.0, "r²SCAN+rVV10": 1.0, "RPBE": 1.0}, "outcome": "From above the atom can stop at a height of 1.9 Å, but a way that never rises more than 0.1 eV above that leads on to a minimum that is 0.92 eV lower, in rev-vdW-DF2 on the coarser k-mesh. So that minimum is taken as the landing. In rev-vdW-DF2 the opening holds the atom 1.7 eV more tightly than the perfect sheet does, so getting away costs more than passing.", "energies": {"barrier_from_above_eV": {"rev-vdW-DF2": 0.02, "r²SCAN+rVV10": 0.01, "RPBE": 0.02}, "binding_energy_eV": {"rev-vdW-DF2": 3.7, "r²SCAN+rVV10": 4.11, "RPBE": 2.81}, "top_over_the_free_atom_eV": {"rev-vdW-DF2": -3.67, "r²SCAN+rVV10": -4.1, "RPBE": -2.78}, "deepest_minimum_over_the_solid_metal_eV": {"rev-vdW-DF2": -0.94}, "top_over_the_solid_metal_eV": {"rev-vdW-DF2": -0.91}, "deepest_minimum_over_an_adatom_on_the_perfect_sheet_eV": {"rev-vdW-DF2": -1.67, "r²SCAN+rVV10": -2.04, "RPBE": -1.45}, "top_over_an_adatom_on_the_perfect_sheet_eV": {"rev-vdW-DF2": -1.65, "r²SCAN+rVV10": -2.03, "RPBE": -1.43}}, "agreement": {"barrier_from_above": "The 3 functionals span 0.01 eV, and agree on the sign.", "binding_energy": "The 3 functionals span 1.30 eV (35% of rev-vdW-DF2's value), and agree on the sign.", "top_over_the_free_atom": "The 3 functionals span 1.32 eV (36% of rev-vdW-DF2's value), and agree on the sign."}, "landing_from_above": {"height_A": 0.21, "nearest_neighbours_A": {"S": [2.45, 2.45, 2.47, 2.47, 2.67], "Ta": [3.09, 3.09]}, "guest_hirshfeld_moment_muB": 0.0, "guest_bader_charge_e": 0.37, "sheet_bonds_opened": ["S–S from 2.12 to 3.15 Å", "S–S from 2.13 to 3.16 Å"], "largest_move_of_a_sheet_atom_A": 1.03, "cell_moment_muB": {"rev-vdW-DF2": 0.0, "r²SCAN+rVV10": 0.26, "RPBE": 0.0}, "work_function_of_the_upper_face_eV": 6.05}, "top_of_the_path": {"height_A": 0.0, "nearest_neighbours_A": {"S": [2.45, 2.45, 2.45, 2.45], "Ta": [3.09, 3.09]}, "guest_hirshfeld_moment_muB": 0.0, "guest_bader_charge_e": 0.38, "sheet_bonds_opened": ["S–S from 2.12 to 3.15 Å", "S–S from 2.13 to 3.14 Å"], "largest_move_of_a_sheet_atom_A": 0.91, "cell_moment_muB": {"rev-vdW-DF2": 0.0, "r²SCAN+rVV10": 0.02, "RPBE": 0.0}, "work_function_of_the_upper_face_eV": 6.05, "energy_of_bending_the_sheet_alone_eV": 0.72}, "path": {"about": "From above to below, in rev-vdW-DF2, without the finer mesh. Energies count from the landing from above, and the images' include the smearing's entropy.", "steps": [{"minimum_eV": 0.0, "height_A": 0.21, "nearest_neighbours_A": {"S": [2.45, 2.45, 2.47, 2.47, 2.67], "Ta": [3.09, 3.09]}}, {"hop": "climbed", "top_eV": 0.02, "images_height_A": [0.21, 0.12, 0.0, -0.12, -0.21], "images_eV": [0.01, 0.01, 0.02, 0.01, 0.0], "images_cell_moment_muB": [0, 0, 0, 0, 0]}, {"minimum_eV": 0.0, "height_A": -0.21, "nearest_neighbours_A": {"S": [2.45, 2.45, 2.47, 2.47, 2.67], "Ta": [3.09, 3.09]}}], "crosses_this_far_from_the_axis_A": 0.3}, "structures": {"about": "Cartesian positions in Å, from rev-vdW-DF2, of the guest and of 24 of the sheet's atoms about its way.", "cell": [[13.302, 0.0, 0.0], [-6.651, 11.52, 0.0], [0.0, 0.0, 17.0]], "empty": ["S 1.64 -0.95 1.35", "S 1.39 -0.86 -0.76", "Ta -1.85 3.03 -0.14", "S -0.05 1.65 0.78", "S 0.00 1.89 -1.33", "S -1.63 4.79 1.53", "Ta 1.71 -3.12 0.14", "S 3.33 -3.81 -1.53", "Ta 3.54 0.04 0.10", "S 5.06 -0.98 1.66", "S 4.96 -0.98 -1.55", "Ta 1.81 3.04 -0.10", "S 3.31 1.97 1.58", "S 3.36 1.88 -1.58", "S 1.63 4.79 1.55", "S 1.67 4.87 -1.66", "Ta -3.27 -0.07 -0.10", "S -1.78 -1.04 1.64", "S -1.80 -1.02 -1.65", "S -3.28 1.90 1.48", "S -3.36 1.91 -1.67", "Ta -1.69 -2.81 0.10", "S -0.03 -3.86 1.66", "S 0.01 -3.79 -1.48"], "landing_from_above": ["Ag 0.30 0.17 0.24", "S 1.83 -1.06 1.69", "S 1.67 -1.00 -1.45", "Ta -1.69 2.93 0.03", "S -0.01 2.12 1.69", "S -0.03 1.94 -1.46", "S -1.66 4.85 1.58", "Ta 1.69 -2.94 0.03", "S 3.36 -3.84 -1.54", "Ta 3.38 -0.02 0.08", "S 5.05 -0.96 1.63", "S 4.95 -0.95 -1.57", "Ta 1.67 2.94 0.08", "S 3.34 1.93 1.61", "S 3.28 1.90 -1.49", "S 1.69 4.85 1.63", "S 1.65 4.76 -1.57", "Ta -3.28 -0.09 -0.12", "S -1.73 -1.00 1.52", "S -1.89 -1.09 -1.83", "S -3.31 1.86 1.51", "S -3.29 1.92 -1.58", "Ta -1.72 -2.79 -0.13", "S -0.05 -3.80 1.51", "S 0.02 -3.82 -1.58"], "top_of_the_path": ["Ag 0.30 0.17 0.00", "S 1.75 -1.03 1.58", "S 1.75 -1.03 -1.58", "Ta -1.70 2.93 0.00", "S -0.02 2.03 1.57", "S -0.02 2.03 -1.57", "S -1.65 4.84 1.56", "Ta 1.69 -2.92 0.00", "S 3.36 -3.85 -1.56", "Ta 3.38 -0.03 0.00", "S 4.99 -0.96 1.60", "S 4.99 -0.96 -1.60", "Ta 1.68 2.94 0.00", "S 3.31 1.91 1.55", "S 3.31 1.91 -1.55", "S 1.67 4.81 1.60", "S 1.67 4.81 -1.60", "Ta -3.27 -0.11 0.00", "S -1.81 -1.05 1.68", "S -1.81 -1.05 -1.68", "S -3.30 1.89 1.54", "S -3.30 1.89 -1.54", "Ta -1.72 -2.79 0.00", "S -0.01 -3.80 1.54", "S -0.01 -3.80 -1.54"]}, "run_times": ["relaxation with rev-vdW-DF2 in our DFT code (3 atoms): 9 s on 8 vCPUs (AMD EPYC).", "starting structures, relaxed by the learned potential PET-MAD-S 1.6 (47 atoms): 48 s on 4 vCPUs (AMD EPYC).", "rev-vdW-DF2 relaxations in our DFT code, with searches for lower electronic states, 28 runs (47 to 48 atoms): 83 to 648 s each on 16 vCPUs (AMD EPYC).", "a search for resting places and paths, by the learned potential PET-MAD-S 1.6 (48 atoms): 256 s on 8 vCPUs (Intel Xeon).", "rev-vdW-DF2 climbing elastic band in our DFT code, with a search for lower electronic states at its top, 3 runs (48 atoms): 405 to 656 s each on 16 vCPUs (AMD EPYC).", "single points in our DFT code, with searches for lower electronic states, by rev-vdW-DF2, r²SCAN+rVV10, RPBE, 5 runs (1 to 48 atoms): 47 to 2,072 s each on 16 vCPUs (AMD EPYC).", "single points in our DFT code, with searches for lower electronic states, by rev-vdW-DF2 (47 atoms): 179 s on 16 vCPUs (AMD EPYC).", "rev-vdW-DF2 relaxation of the solid metal in our DFT code (1 atoms): 14 s on 8 vCPUs (AMD EPYC)."]}